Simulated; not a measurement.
{"formula": "Rb2NaNp3O12", "space_group": "R-3m", "property": "spin–orbit splittings at the band edges", "method": {"name": "r²SCAN with spin–orbit coupling", "program": "dft", "known_error": "In our tests on 11 semiconductors with no atom heavier than tellurium, r²SCAN's split-off energies were typically 5% under the measured ones (in Carrier and Wei, arXiv:cond-mat/0403409), while its gaps are usually too narrow, and its spin splittings have had only one test against measurement (Sakano et al., arXiv:1205.3005)."}, "notes": ["The bands, and so the gap, were made self-consistent with spin–orbit coupling, with no atom moved.", "The crystal has an inversion, which with time reversal keeps every level twofold, so no band's spins are split.", "Coordinates of k are in the reciprocal axes of the conventional cell.", "The remaining notes are on the crystal's structure and ground state.", "Where empty 5f levels set the gap, that in r²SCAN can be far narrower than a hybrid functional's, and we haven't tested it against measurement.", "With spin–orbit coupling a gap in r²SCAN is usually too narrow, so it needn't be nearer the real one than the gap without."], "values": {"r²SCAN_gap_without_the_coupling_eV": 1.2, "r²SCAN_gap_with_the_coupling_eV": 0.79, "valence_top_at": "Γ", "conduction_bottom_at": "zone-boundary point k = (0, 0, 1.5)", "valence_spin_splitting_meV": 0, "valence_spin_splitting_coefficient_α_eV_Å": 0, "conduction_spin_splitting_meV": 0, "conduction_spin_splitting_coefficient_α_eV_Å": 0}, "structure": {"cell": {"a": 8.028, "c": 17.417}, "sites": [["Rb", "6c", 0, 0, 0.3817], ["Na", "3a", 0, 0, 0], ["Np", "9d", 0.5, 0, 0.5], ["O", "18h", 0.1279, 0.8721, 0.1763], ["O", "18h", 0.1529, 0.8471, 0.9372]], "relaxed_in": "r²SCAN", "starting_structure": "a calculated one from the Alexandria database"}, "ground_state": {"method": "r²SCAN", "program": "dft", "energy_above_hull_meV_per_atom": 66, "magnetic_order": "none"}, "notes_on_the_results": {"notes": ["Without the coupling, neither edge is a threefold level that lies clear of the other bands, so no split-off energy is given."]}, "run_times": {"this_property": ["r²SCAN+SOC single point with band energies (18 atoms, 3×3×3 k-mesh, with a search for the band edges over many further k-points): 2.2 min on 16 vCPUs (Intel Xeon)."]}}